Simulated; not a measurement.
{"material": "TiB on Si(110)", "family": "metallic compounds on silicon and germanium", "design": {"semiconductor": "Si", "face": "(110)", "contact": "TiB"}, "name": "TiB on Si(110)", "semiconductor": "Si", "semiconductor_face": "(110)", "contact": "TiB", "contact_structure": "relaxed from COD 9008946", "contact_space_group": "Pnma", "spin": "none, so any magnetic order is left out", "terminating_element": null, "segregated_element": null, "method": "Periodic cells of alternating semiconductor and contact, each with two interfaces and its own orientation of the contact, which takes the strain. The learned potential PET-MAD chose each cell's endings and arrangement. Our DFT code then relaxed all but the semiconductor's middle in r²SCAN (PAW, 480 eV). A barrier joins r²SCAN's Fermi level to the bulk's HSE06 band edges through the electrostatic potential in that middle, with spin–orbit coupling in the valence edge. It and the interface energy are means of the cell's two interfaces. The interface energy is against the bulk semiconductor and the strained contact, whose strain energy is the learned potential's, at the chemical potentials given, and against the pure element for any added atoms. A relaxation has settled once its forces are under 0.12 eV/Å and the next step promises under 0.03 eV, or once they are under 0.35 eV/Å and two steps have gained under 0.03 eV.", "check_against_measurements": {"summary": "This method failed its comparison with measurements on such contacts. Against published barriers of 12 compound contacts on Si and Ge, half of them sputtered nitrides and most with one reading, it was 0.30 eV off (root mean square). The difference between two contacts was 0.36 eV off, which is worse than the 0.26 eV of predicting none, and had the right sign in only 7 of 18 pairs that differ by 0.2 eV or more. Three of the nitrides, including the worst miss, had an amorphous layer at the interface, which the calculation lacks, but it fails without them too. SiGe and interface energies are unchecked. So these values are this method's, and aren't known to be a real contact's.", "properties": {}}, "notes": ["every interface is clean and at 0 K; the search lets the outer 3 to 4 Å of each crystal mix, which for a reactive metal can take up most or all of the contact, as that may be only 11 Å thick", "the search is short and can miss the lowest arrangement, and the barriers have no image lowering or band bending", "the k-mesh is shifted to leave out the zone's centre, so states at a band's very edge aren't sampled; a negative barrier means that the Fermi level lies in the band, and its size is rough", "VASP supplied the band edges' small steps from the k-mesh to the true extrema, and the spin–orbit shift"], "caution": "Some of these results are doubtful; see the notes after them.", "electron_barrier_eV": 0.41, "hole_barrier_eV": 0.71, "hse06_band_gap_eV": 1.12, "interface_energy_J_per_m2": 1.28, "values_are": "means over the cells", "cells_without_a_result": 0, "barrier_standard_error_eV": 0.14, "barrier_standard_error_is": "from the difference between a cell's two interfaces", "chemical_potentials_against_the_elements_eV": {"Si": 0.0, "Ti": -0.9, "B": -0.9}, "cells": [{"contact_face": "(110)", "contact_strains_percent": [3.4, -2.3], "area_angstrom2": 62.8, "formula": "B35Si77Ti41", "electron_barrier_eV": 0.32, "hole_barrier_eV": 0.8, "interface_energy_J_per_m2": 1.29, "rough_electron_barriers_at_the_semiconductors_upper_and_lower_faces_from_the_field_in_its_middle_eV": [0.53, 0.11], "depth_of_the_deepest_atom_whose_bonding_differs_from_the_bulks_angstrom": 3.9, "k_mesh": [4, 4, 1], "largest_force_eV_per_angstrom": 0.084, "relaxation_settled": true, "thickest_mixed_layer_angstrom": 1.9, "contact_atoms": 76, "contact_atoms_over_3.6_angstrom_from_the_semiconductors": 42, "structure_from_the_learned_potential": {"lattice_angstrom": [[3.846, 5.44, 0.0], [-7.693, 5.44, 0.0], [0.154, 2.838, 36.901]], "species": ["Ti", "Ti", "Ti", "Ti", "B", "B", "B", "B", "Ti", "Ti", "Ti", "Ti", "B", "B", "B", "B", "Ti", "Ti", "Ti", "Ti", "Si", "Si", "Si", "Si", "Si", "Si", "Si", "Ti", "Si", "Si", "Si", "Si", "Si", "Si", "Si", "Si", "Si", "Si", "Si", "Si", "Si", "Si", "Si", "Si", "Si", "Si", "Si", "Si", "Si", "Si", "Si", "Si", "Si", "Si", "Si", "Si", "Si", "Si", "Si", "Si", "Si", "Si", "Si", "Si", "Si", "Si", "Si", "Si", "Si", "Si", "Si", "Si", "Si", "Si", "Si", "Si", "Si", "Si", "Si", "Si", "Si", "Si", "Si", "Si", "Si", "Si", "Si", "Si", "Si", "Si", "Si", "Si", "Si", "Si", "Si", "Si", "Si", "Ti", "Ti", "Ti", "Ti", "Si", "B", "B", "B", "Ti", "Ti", "Ti", "Ti", "B", "B", "B", "B", "Ti", "Ti", "Ti", "Ti", "B", "B", "B", "B", "Ti", "Ti", "Ti", "Ti", "B", "B", "B", "B", "Ti", "Ti", "Ti", "Ti", "B", "B", "B", "B", "Ti", "Ti", "Ti", "Ti", "B", "B", "B", "B", "Ti", "Ti", "Ti", "Ti", "B", "B", "B", "B"], "cartesian_positions_angstrom": [[-1.175, 1.039, -15.417], [-5.001, 3.766, -15.366], [2.179, 3.721, -14.99], [-1.648, 6.435, -14.917], [-3.235, 8.516, -14.558], [0.608, 5.77, -14.545], [0.746, 1.992, -14.44], [-3.044, 4.687, -14.366], [-0.583, 3.881, -14.052], [-4.387, 6.609, -13.934], [-6.888, 5.242, -13.726], [-3.015, 2.477, -13.635], [-0.598, 1.697, -13.354], [-4.321, 4.345, -13.22], [-4.261, 8.804, -13.145], [-0.312, 6.001, -13.016], [2.026, 5.369, -12.711], [-1.921, 8.072, -12.572], [1.301, 2.369, -12.203], [-2.447, 5.338, -12.117], [-5.261, 5.373, -11.769], [-1.375, 2.616, -11.683], [0.01, 4.529, -11.518], [-4.036, 7.573, -11.437], [-3.617, 9.882, -11.393], [-3.762, 3.354, -11.23], [-1.845, 7.001, -9.988], [2.038, 4.075, -9.874], [-5.753, 6.869, -9.672], [-3.78, 5.408, -9.697], [-1.819, 1.454, -9.62], [0.008, 5.641, -9.447], [-7.606, 5.572, -9.242], [-1.922, 8.114, -7.834], [-5.781, 8.157, -7.642], [-3.856, 4.069, -7.746], [-1.911, 2.763, -7.689], [0.004, 4.125, -7.653], [-3.822, 9.45, -7.555], [-1.92, 6.809, -5.831], [-5.763, 6.768, -5.747], [-1.918, 1.386, -5.774], [-3.836, 5.424, -5.801], [-0.014, 0.017, -5.725], [0.014, 5.474, -5.739], [-3.846, 4.08, -3.846], [-3.846, 9.519, -3.846], [0.0, 4.08, -3.846], [-1.923, 8.159, -3.846], [1.923, 2.72, -3.846], [-1.923, 2.72, -3.846], [-1.923, 6.8, -1.923], [-5.77, 6.8, -1.923], [-1.923, 1.36, -1.923], [-3.846, 5.44, -1.923], [0.0, 0.0, -1.923], [0.0, 5.44, -1.923], [-3.846, 4.08, 0.0], [-3.846, 9.519, 0.0], [0.0, 4.08, 0.0], [-1.923, 8.159, 0.0], [1.923, 2.72, 0.0], [-1.923, 2.72, 0.0], [-1.923, 6.8, 1.923], [-5.77, 6.8, 1.923], [-1.923, 1.36, 1.923], [-3.846, 5.44, 1.923], [0.0, 0.0, 1.923], [0.0, 5.44, 1.923], [-3.846, 4.08, 3.846], [-3.846, 9.519, 3.846], [0.0, 4.08, 3.846], [-1.923, 8.159, 3.846], [1.923, 2.72, 3.846], [-1.923, 2.72, 3.846], [-1.934, 6.797, 5.779], [-5.777, 6.815, 5.817], [-1.911, 1.32, 5.689], [-3.868, 5.438, 5.804], [0.014, -0.03, 5.814], [-0.0, 5.445, 5.746], [-1.953, 2.801, 7.47], [0.015, 4.043, 7.633], [-1.907, 8.153, 7.714], [-3.848, 9.486, 7.781], [-3.864, 4.118, 7.777], [-5.777, 8.094, 7.835], [-1.858, 1.305, 9.199], [-0.021, 5.486, 9.481], [-2.052, 6.788, 9.631], [3.804, 5.33, 9.788], [-5.733, 6.8, 9.884], [-3.862, 5.262, 9.884], [-1.968, 2.682, 11.071], [0.323, 3.738, 11.172], [-2.085, 8.292, 11.474], [1.789, 5.597, 11.558], [-4.764, 8.777, 11.777], [-1.015, 5.83, 11.982], [0.227, 1.484, 12.248], [-3.581, 4.178, 12.316], [-4.97, 6.286, 12.404], [-1.138, 3.55, 12.792], [-0.936, 7.863, 13.084], [2.951, 5.176, 13.144], [-6.354, 4.458, 13.41], [-2.52, 1.758, 13.422], [0.836, 4.422, 13.722], [-3.0, 7.16, 13.775], [-4.596, 9.23, 14.154], [-0.758, 6.509, 14.179], [-0.555, 2.679, 14.26], [-4.361, 5.375, 14.321], [-5.781, 7.32, 14.68], [-1.947, 4.604, 14.687], [-4.369, 3.21, 15.15], [-0.51, 0.5, 15.168], [-5.713, 5.119, 15.511], [-1.869, 2.401, 15.517], [-1.704, 6.726, 15.694], [2.145, 4.0, 15.674], [-3.287, 8.814, 16.089], [0.554, 6.09, 16.083], [-3.783, 6.044, 16.476], [0.068, 3.315, 16.457], [-5.379, 8.118, 16.873], [-1.54, 5.403, 16.882], [-5.198, 4.307, 17.054], [-1.356, 1.589, 17.044], [-6.542, 6.208, 17.442], [-2.7, 3.492, 17.445], [-1.307, 7.545, 17.853], [2.542, 4.821, 17.842], [-2.66, 9.451, 18.256], [1.183, 6.732, 18.238], [-2.479, 5.632, 18.406], [1.373, 2.908, 18.396], [-4.07, 7.711, 18.815], [-0.229, 4.985, 18.793], [-4.565, 4.939, 19.213], [-0.714, 2.21, 19.192], [-6.152, 7.014, 19.596], [-2.326, 4.305, 19.6], [-2.128, 8.642, 19.786], [1.71, 5.919, 19.754], [-7.324, 5.098, 20.183], [-3.487, 2.387, 20.17], [-2.088, 6.443, 20.57], [1.768, 3.719, 20.565], [-3.433, 8.354, 21.001], [0.401, 5.637, 20.944], [-3.264, 4.521, 21.137], [0.599, 1.79, 21.099]]}, "structure_relaxed_in_r2scan": {"lattice_angstrom": [[3.846, 5.44, 0.0], [-7.693, 5.44, 0.0], [0.165, 2.869, 36.862]], "species": ["Ti", "Ti", "Ti", "Ti", "B", "B", "B", "B", "Ti", "Ti", "Ti", "Ti", "B", "B", "B", "B", "Ti", "Ti", "Ti", "Ti", "Si", "Si", "Si", "Si", "Si", "Si", "Si", "Ti", "Si", "Si", "Si", "Si", "Si", "Si", "Si", "Si", "Si", "Si", "Si", "Si", "Si", "Si", "Si", "Si", "Si", "Si", "Si", "Si", "Si", "Si", "Si", "Si", "Si", "Si", "Si", "Si", "Si", "Si", "Si", "Si", "Si", "Si", "Si", "Si", "Si", "Si", "Si", "Si", "Si", "Si", "Si", "Si", "Si", "Si", "Si", "Si", "Si", "Si", "Si", "Si", "Si", "Si", "Si", "Si", "Si", "Si", "Si", "Si", "Si", "Si", "Si", "Si", "Si", "Si", "Si", "Si", "Si", "Ti", "Ti", "Ti", "Ti", "Si", "B", "B", "B", "Ti", "Ti", "Ti", "Ti", "B", "B", "B", "B", "Ti", "Ti", "Ti", "Ti", "B", "B", "B", "B", "Ti", "Ti", "Ti", "Ti", "B", "B", "B", "B", "Ti", "Ti", "Ti", "Ti", "B", "B", "B", "B", "Ti", "Ti", "Ti", "Ti", "B", "B", "B", "B", "Ti", "Ti", "Ti", "Ti", "B", "B", "B", "B"], "cartesian_positions_angstrom": [[-1.188, 1.025, -15.376], [-5.004, 3.743, -15.348], [2.17, 3.696, -14.959], [-1.659, 6.435, -14.892], [-3.244, 8.49, -14.547], [0.584, 5.768, -14.524], [0.743, 1.962, -14.417], [-3.035, 4.672, -14.344], [-0.602, 3.881, -14.014], [-4.406, 6.584, -13.927], [-6.9, 5.231, -13.705], [-3.013, 2.456, -13.629], [-0.604, 1.681, -13.325], [-4.313, 4.332, -13.205], [-4.259, 8.775, -13.123], [-0.328, 6.019, -13.0], [2.015, 5.332, -12.696], [-1.914, 8.078, -12.572], [1.308, 2.4, -12.172], [-2.459, 5.33, -12.085], [-5.267, 5.367, -11.745], [-1.383, 2.62, -11.679], [-0.004, 4.549, -11.497], [-4.007, 7.505, -11.445], [-3.622, 9.836, -11.384], [-3.773, 3.327, -11.205], [-1.814, 7.022, -10.008], [2.022, 4.137, -9.853], [-5.699, 6.871, -9.677], [-3.772, 5.422, -9.696], [-1.748, 1.436, -9.636], [0.028, 5.68, -9.421], [-7.541, 5.582, -9.222], [-1.931, 8.105, -7.844], [-5.798, 8.155, -7.639], [-3.867, 4.072, -7.752], [-1.91, 2.771, -7.715], [-0.004, 4.143, -7.641], [-3.835, 9.446, -7.554], [-1.928, 6.809, -5.834], [-5.768, 6.772, -5.751], [-1.917, 1.396, -5.789], [-3.843, 5.417, -5.802], [-0.018, 0.012, -5.729], [0.009, 5.478, -5.736], [-3.846, 4.08, -3.846], [-3.846, 9.519, -3.846], [0.0, 4.08, -3.846], [-1.923, 8.159, -3.846], [1.923, 2.72, -3.846], [-1.923, 2.72, -3.846], [-1.923, 6.8, -1.923], [-5.77, 6.8, -1.923], [-1.923, 1.36, -1.923], [-3.846, 5.44, -1.923], [0.0, 0.0, -1.923], [0.0, 5.44, -1.923], [-3.846, 4.08, 0.0], [-3.846, 9.519, 0.0], [0.0, 4.08, 0.0], [-1.923, 8.159, 0.0], [1.923, 2.72, 0.0], [-1.923, 2.72, 0.0], [-1.923, 6.8, 1.923], [-5.77, 6.8, 1.923], [-1.923, 1.36, 1.923], [-3.846, 5.44, 1.923], [0.0, 0.0, 1.923], [0.0, 5.44, 1.923], [-3.846, 4.08, 3.846], [-3.846, 9.519, 3.846], [0.0, 4.08, 3.846], [-1.923, 8.159, 3.846], [1.923, 2.72, 3.846], [-1.923, 2.72, 3.846], [-1.919, 6.794, 5.776], [-5.764, 6.812, 5.817], [-1.899, 1.326, 5.688], [-3.854, 5.437, 5.805], [0.024, -0.031, 5.805], [0.016, 5.444, 5.747], [-1.941, 2.792, 7.478], [0.033, 4.038, 7.625], [-1.876, 8.164, 7.699], [-3.829, 9.48, 7.754], [-3.834, 4.138, 7.787], [-5.754, 8.086, 7.834], [-1.812, 1.306, 9.224], [0.004, 5.47, 9.494], [-2.023, 6.816, 9.624], [3.824, 5.293, 9.773], [-5.731, 6.756, 9.879], [-3.808, 5.26, 9.929], [-1.999, 2.707, 11.073], [0.324, 3.741, 11.203], [-2.08, 8.311, 11.488], [1.75, 5.61, 11.604], [-4.779, 8.807, 11.784], [-1.06, 5.838, 11.975], [0.206, 1.457, 12.231], [-3.609, 4.168, 12.344], [-4.962, 6.289, 12.387], [-1.148, 3.554, 12.814], [-0.948, 7.833, 13.088], [2.952, 5.162, 13.148], [-6.374, 4.48, 13.398], [-2.546, 1.774, 13.433], [0.824, 4.421, 13.741], [-3.022, 7.181, 13.775], [-4.595, 9.223, 14.166], [-0.767, 6.501, 14.188], [-0.577, 2.689, 14.279], [-4.372, 5.377, 14.326], [-5.801, 7.312, 14.676], [-1.971, 4.607, 14.662], [-4.388, 3.205, 15.144], [-0.523, 0.488, 15.169], [-5.718, 5.127, 15.514], [-1.874, 2.405, 15.521], [-1.716, 6.722, 15.69], [2.143, 3.994, 15.674], [-3.294, 8.806, 16.084], [0.542, 6.09, 16.078], [-3.798, 6.061, 16.475], [0.062, 3.325, 16.467], [-5.387, 8.12, 16.872], [-1.557, 5.402, 16.876], [-5.203, 4.309, 17.047], [-1.37, 1.592, 17.039], [-6.561, 6.214, 17.431], [-2.719, 3.499, 17.45], [-1.306, 7.551, 17.844], [2.537, 4.827, 17.828], [-2.659, 9.456, 18.246], [1.176, 6.741, 18.236], [-2.487, 5.63, 18.395], [1.365, 2.91, 18.393], [-4.07, 7.709, 18.805], [-0.236, 4.979, 18.783], [-4.577, 4.957, 19.206], [-0.726, 2.22, 19.194], [-6.158, 7.021, 19.587], [-2.331, 4.31, 19.591], [-2.134, 8.65, 19.772], [1.705, 5.92, 19.746], [-7.336, 5.106, 20.154], [-3.497, 2.39, 20.154], [-2.084, 6.449, 20.559], [1.775, 3.725, 20.566], [-3.429, 8.363, 20.984], [0.405, 5.648, 20.941], [-3.262, 4.532, 21.122], [0.6, 1.789, 21.088]]}}, {"contact_face": "(100)", "contact_strains_percent": [3.1, -2.5], "area_angstrom2": 41.8, "formula": "B30Si47Ti37", "electron_barrier_eV": 0.37, "hole_barrier_eV": 0.75, "interface_energy_J_per_m2": 1.14, "rough_electron_barriers_at_the_semiconductors_upper_and_lower_faces_from_the_field_in_its_middle_eV": [0.04, 0.7], "depth_of_the_deepest_atom_whose_bonding_differs_from_the_bulks_angstrom": 3.9, "k_mesh": [6, 4, 1], "largest_force_eV_per_angstrom": 0.112, "relaxation_settled": true, "thickest_mixed_layer_angstrom": 2.2, "contact_atoms": 67, "contact_atoms_over_3.6_angstrom_from_the_semiconductors": 49, "structure_from_the_learned_potential": {"lattice_angstrom": [[0.0, 5.44, 0.0], [-7.693, 0.0, 0.0], [-0.797, -2.125, 39.336]], "species": ["Ti", "Ti", "Ti", "B", "B", "B", "B", "B", "B", "Ti", "Ti", "Ti", "Ti", "Ti", "Ti", "Si", "Si", "Si", "Si", "Si", "Ti", "Si", "Si", "Si", "Si", "Si", "Si", "Si", "Si", "Si", "Si", "Si", "Si", "Si", "Si", "Si", "Si", "Si", "Si", "Si", "Si", "Si", "Si", "Si", "Si", "Si", "Si", "Si", "Si", "Si", "Si", "Si", "Si", "Si", "Si", "Si", "Si", "Si", "Si", "Si", "Si", "Ti", "Si", "Ti", "Ti", "Si", "Ti", "Ti", "Ti", "B", "B", "B", "B", "B", "B", "Ti", "Ti", "Ti", "Ti", "Ti", "Ti", "B", "B", "B", "B", "B", "B", "Ti", "Ti", "Ti", "Ti", "Ti", "Ti", "B", "B", "B", "B", "B", "B", "Ti", "Ti", "Ti", "Ti", "Ti", "Ti", "B", "B", "B", "B", "B", "B", "Ti", "Ti", "Ti"], "cartesian_positions_angstrom": [[-5.091, 4.494, -14.637], [-2.508, 0.868, -14.629], [0.052, 2.671, -14.609], [-3.754, 2.617, -13.748], [-1.178, 4.426, -13.71], [-6.327, 0.807, -13.709], [-1.932, 2.777, -13.359], [-4.511, 0.964, -13.369], [-7.066, 4.58, -13.337], [-3.214, 4.542, -12.57], [-5.704, 2.706, -12.468], [-0.63, 0.861, -12.415], [-3.119, 1.837, -11.66], [-0.572, 3.557, -11.6], [-5.769, 5.395, -11.608], [-4.383, 3.7, -10.299], [-2.218, 5.14, -10.374], [-6.605, 2.002, -10.136], [-1.383, 1.85, -9.723], [0.089, 5.245, -9.685], [-4.269, 0.886, -9.365], [-3.887, 4.108, -7.824], [-5.77, 2.671, -7.737], [-7.637, 4.115, -7.622], [-1.909, 2.8, -7.645], [-5.756, 1.36, -5.773], [-1.93, 1.361, -5.777], [-3.851, -0.016, -5.81], [0.015, 0.035, -5.731], [-3.846, 4.08, -3.846], [0.0, 4.08, -3.846], [-1.923, 2.72, -3.846], [-5.77, 2.72, -3.846], [-1.923, 1.36, -1.923], [-5.77, 1.36, -1.923], [0.0, 0.0, -1.923], [-3.846, 0.0, -1.923], [0.0, 4.08, 0.0], [-3.846, 4.08, 0.0], [-5.77, 2.72, 0.0], [-1.923, 2.72, 0.0], [-5.77, 1.36, 1.923], [-1.923, 1.36, 1.923], [-3.846, 0.0, 1.923], [0.0, 0.0, 1.923], [-3.846, 4.08, 3.846], [0.0, 4.08, 3.846], [-1.923, 2.72, 3.846], [-5.77, 2.72, 3.846], [-1.916, 1.342, 5.751], [-5.785, 1.353, 5.786], [-0.002, -0.018, 5.793], [-3.851, 0.015, 5.74], [-3.871, 4.072, 7.634], [-1.904, 2.693, 7.665], [-5.783, 2.691, 7.727], [-7.675, 4.094, 7.753], [-4.042, 0.015, 9.51], [-7.546, 5.454, 9.685], [-1.732, 1.368, 9.683], [-5.735, 1.608, 9.824], [-2.006, 4.019, 9.857], [-4.458, 3.446, 10.585], [-3.323, 1.491, 11.643], [-5.895, 5.174, 11.654], [-0.815, 3.297, 12.039], [-0.79, 0.532, 12.386], [-5.901, 2.404, 12.452], [-3.249, 4.198, 12.626], [-4.553, 0.513, 13.365], [-7.104, 4.156, 13.411], [-2.005, 2.273, 13.455], [-2.722, 0.659, 13.736], [-5.314, 4.289, 13.742], [-0.15, 2.4, 13.815], [-6.549, 0.603, 14.637], [-3.986, 2.398, 14.658], [-1.396, 4.211, 14.667], [-1.405, 1.484, 15.55], [-6.54, 3.301, 15.529], [-3.966, 5.109, 15.525], [-0.171, 5.184, 16.442], [-5.307, 1.561, 16.44], [-2.74, 3.371, 16.449], [-1.984, 5.018, 16.803], [-7.108, 1.393, 16.808], [-4.55, 3.211, 16.803], [-0.753, 3.28, 17.715], [-5.881, 5.094, 17.714], [-3.32, 1.467, 17.714], [-0.754, 0.562, 18.591], [-5.882, 2.374, 18.592], [-3.318, 4.187, 18.594], [-7.111, 4.114, 19.499], [-4.548, 0.488, 19.498], [-1.982, 2.301, 19.499], [-2.739, 0.652, 19.861], [-0.175, 2.465, 19.862], [-5.304, 4.279, 19.862], [-1.406, 4.204, 20.772], [-6.535, 0.576, 20.773], [-3.969, 2.39, 20.771], [-1.405, 1.484, 21.647], [-6.535, 3.298, 21.647], [-3.969, 5.11, 21.645], [-0.178, 5.185, 22.561], [-5.303, 1.558, 22.555], [-2.737, 3.371, 22.559], [-1.98, 5.019, 22.923], [-7.114, 1.393, 22.921], [-4.546, 3.206, 22.914], [-0.751, 3.279, 23.839], [-5.887, 5.092, 23.824], [-3.313, 1.468, 23.822]]}, "structure_relaxed_in_r2scan": {"lattice_angstrom": [[0.0, 5.44, 0.0], [-7.693, 0.0, 0.0], [-0.784, -2.105, 39.367]], "species": ["Ti", "Ti", "Ti", "B", "B", "B", "B", "B", "B", "Ti", "Ti", "Ti", "Ti", "Ti", "Ti", "Si", "Si", "Si", "Si", "Si", "Ti", "Si", "Si", "Si", "Si", "Si", "Si", "Si", "Si", "Si", "Si", "Si", "Si", "Si", "Si", "Si", "Si", "Si", "Si", "Si", "Si", "Si", "Si", "Si", "Si", "Si", "Si", "Si", "Si", "Si", "Si", "Si", "Si", "Si", "Si", "Si", "Si", "Si", "Si", "Si", "Si", "Ti", "Si", "Ti", "Ti", "Si", "Ti", "Ti", "Ti", "B", "B", "B", "B", "B", "B", "Ti", "Ti", "Ti", "Ti", "Ti", "Ti", "B", "B", "B", "B", "B", "B", "Ti", "Ti", "Ti", "Ti", "Ti", "Ti", "B", "B", "B", "B", "B", "B", "Ti", "Ti", "Ti", "Ti", "Ti", "Ti", "B", "B", "B", "B", "B", "B", "Ti", "Ti", "Ti"], "cartesian_positions_angstrom": [[-5.094, 4.487, -14.675], [-2.52, 0.854, -14.664], [0.038, 2.662, -14.658], [-3.768, 2.61, -13.78], [-1.19, 4.411, -13.743], [-6.339, 0.798, -13.749], [-1.94, 2.767, -13.38], [-4.521, 0.949, -13.39], [-7.081, 4.564, -13.377], [-3.23, 4.539, -12.572], [-5.718, 2.696, -12.491], [-0.655, 0.85, -12.43], [-3.131, 1.825, -11.686], [-0.583, 3.551, -11.632], [-5.804, 5.391, -11.65], [-4.396, 3.678, -10.345], [-2.213, 5.107, -10.36], [-6.643, 2.038, -10.143], [-1.398, 1.855, -9.717], [0.085, 5.239, -9.689], [-4.344, 0.837, -9.478], [-3.872, 4.128, -7.823], [-5.75, 2.664, -7.74], [-7.605, 4.124, -7.604], [-1.886, 2.815, -7.622], [-5.748, 1.363, -5.772], [-1.928, 1.364, -5.776], [-3.844, -0.018, -5.796], [0.025, 0.045, -5.724], [-3.846, 4.08, -3.846], [0.0, 4.08, -3.846], [-1.923, 2.72, -3.846], [-5.77, 2.72, -3.846], [-1.923, 1.36, -1.923], [-5.77, 1.36, -1.923], [0.0, 0.0, -1.923], [-3.846, 0.0, -1.923], [0.0, 4.08, 0.0], [-3.846, 4.08, 0.0], [-5.77, 2.72, 0.0], [-1.923, 2.72, 0.0], [-5.77, 1.36, 1.923], [-1.923, 1.36, 1.923], [-3.846, 0.0, 1.923], [0.0, 0.0, 1.923], [-3.846, 4.08, 3.846], [0.0, 4.08, 3.846], [-1.923, 2.72, 3.846], [-5.77, 2.72, 3.846], [-1.918, 1.323, 5.737], [-5.787, 1.343, 5.782], [0.002, -0.042, 5.806], [-3.857, 0.002, 5.737], [-3.889, 4.073, 7.63], [-1.919, 2.66, 7.647], [-5.78, 2.656, 7.74], [-7.678, 4.055, 7.76], [-3.984, 0.031, 9.506], [-7.582, 5.415, 9.693], [-1.791, 1.282, 9.632], [-5.733, 1.591, 9.866], [-2.015, 3.936, 9.889], [-4.492, 3.45, 10.587], [-3.302, 1.552, 11.664], [-5.9, 5.199, 11.657], [-0.801, 3.337, 12.07], [-0.77, 0.555, 12.399], [-5.895, 2.415, 12.481], [-3.246, 4.225, 12.592], [-4.552, 0.534, 13.375], [-7.101, 4.185, 13.428], [-1.992, 2.291, 13.479], [-2.725, 0.684, 13.759], [-5.305, 4.314, 13.768], [-0.141, 2.421, 13.828], [-6.542, 0.617, 14.662], [-3.97, 2.434, 14.675], [-1.401, 4.23, 14.692], [-1.398, 1.5, 15.561], [-6.53, 3.323, 15.537], [-3.974, 5.142, 15.542], [-0.166, 5.197, 16.452], [-5.298, 1.574, 16.446], [-2.736, 3.388, 16.457], [-1.984, 5.038, 16.824], [-7.104, 1.412, 16.823], [-4.543, 3.231, 16.819], [-0.746, 3.292, 17.724], [-5.875, 5.106, 17.727], [-3.315, 1.478, 17.727], [-0.745, 0.574, 18.595], [-5.876, 2.385, 18.596], [-3.314, 4.195, 18.597], [-7.11, 4.131, 19.501], [-4.548, 0.505, 19.501], [-1.982, 2.317, 19.5], [-2.736, 0.66, 19.874], [-0.173, 2.473, 19.874], [-5.301, 4.288, 19.874], [-1.404, 4.221, 20.78], [-6.538, 0.593, 20.778], [-3.969, 2.408, 20.778], [-1.409, 1.499, 21.65], [-6.534, 3.312, 21.65], [-3.967, 5.128, 21.648], [-0.174, 5.191, 22.556], [-5.301, 1.564, 22.554], [-2.736, 3.376, 22.557], [-1.981, 5.033, 22.929], [-7.115, 1.409, 22.926], [-4.548, 3.222, 22.923], [-0.751, 3.283, 23.841], [-5.885, 5.102, 23.831], [-3.31, 1.474, 23.826]]}}, {"contact_face": "(010)", "contact_strains_percent": [2.9, -2.5], "area_angstrom2": 83.7, "formula": "B60Si110Ti61", "electron_barrier_eV": 0.54, "hole_barrier_eV": 0.58, "interface_energy_J_per_m2": 1.42, "rough_electron_barriers_at_the_semiconductors_upper_and_lower_faces_from_the_field_in_its_middle_eV": [0.71, 0.37], "k_mesh": [4, 4, 1], "largest_force_eV_per_angstrom": 0.074, "relaxation_settled": true, "thickest_mixed_layer_angstrom": 0.5, "contact_atoms": 121, "contact_atoms_over_3.6_angstrom_from_the_semiconductors": 75, "structure_from_the_learned_potential": {"lattice_angstrom": [[7.693, 0.0, 0.0], [0.0, 10.879, 0.0], [-3.391, -3.039, 41.379]], "species": ["B", "Ti", "Ti", "B", "Ti", "B", "B", "B", "B", "Ti", "Ti", "Ti", "Ti", "Ti", "Ti", "Ti", "Ti", "B", "Ti", "B", "B", "B", "B", "B", "B", "B", "Ti", "B", "B", "B", "Ti", "B", "Ti", "Ti", "Ti", "Ti", "Si", "Si", "Si", "Si", "Ti", "Si", "Si", "Si", "Si", "Si", "Si", "Si", "Si", "Si", "Si", "Si", "Si", "Si", "Si", "Si", "Si", "Si", "Si", "Si", "Si", "Si", "Si", "Si", "Si", "Si", "Si", "Si", "Si", "Si", "Si", "Si", "Si", "Si", "Si", "Si", "Si", "Si", "Si", "Si", "Si", "Si", "Si", "Si", "Si", "Si", "Si", "Si", "Si", "Si", "Si", "Si", "Si", "Si", "Si", "Si", "Si", "Si", "Si", "Si", "Si", "Si", "Si", "Si", "Si", "Si", "Si", "Si", "Si", "Si", "Si", "Si", "Si", "Si", "Si", "Si", "Si", "Si", "Si", "Si", "Si", "Si", "Si", "Si", "Si", "Si", "Si", "Si", "Si", "Si", "Si", "Si", "Si", "Si", "Si", "Si", "Si", "Si", "Si", "Si", "Si", "Si", "Si", "Si", "Si", "Si", "Si", "Ti", "Ti", "Ti", "Ti", "Ti", "Ti", "B", "B", "B", "B", "B", "B", "B", "B", "B", "B", "B", "B", "Ti", "Ti", "Ti", "Ti", "Ti", "Ti", "Ti", "Ti", "Ti", "Ti", "Ti", "B", "B", "B", "B", "B", "Ti", "B", "B", "B", "B", "Ti", "Ti", "Ti", "Ti", "Ti", "Ti", "B", "B", "B", "Ti", "Ti", "Ti", "Ti", "Ti", "Ti", "B", "B", "B", "B", "B", "B", "B", "B", "B", "Ti", "Ti", "Ti", "Ti", "Ti", "Ti", "B", "B", "B", "Ti", "Ti", "Ti", "Ti", "Ti", "Ti", "B", "B", "B", "B", "B", "B"], "cartesian_positions_angstrom": [[1.752, 6.889, -18.263], [2.986, 8.962, -18.255], [7.439, 8.072, -18.247], [2.515, 0.358, -18.239], [4.88, 0.807, -18.237], [4.296, 3.244, -18.232], [6.885, 10.499, -18.23], [5.089, 7.625, -18.233], [7.632, 3.993, -18.226], [2.298, 4.44, -18.228], [5.527, 5.327, -18.23], [0.398, 1.705, -18.22], [3.558, 6.617, -16.77], [6.067, 2.977, -16.755], [2.843, 2.12, -16.738], [0.284, 5.752, -16.741], [0.961, 10.232, -16.739], [1.531, 7.86, -16.754], [5.448, 9.368, -16.694], [3.338, 10.699, -16.701], [6.671, 0.567, -16.675], [4.048, 4.186, -16.671], [5.93, 7.076, -16.67], [0.754, 3.474, -16.665], [1.811, 6.858, -15.435], [2.423, 0.385, -15.28], [5.488, 5.263, -15.241], [6.886, 10.45, -15.202], [4.284, 3.126, -15.203], [5.115, 7.677, -15.204], [2.961, 8.901, -15.197], [7.543, 3.989, -15.18], [0.413, 1.702, -15.179], [4.884, 0.8, -15.172], [2.278, 4.51, -15.148], [7.515, 8.024, -15.135], [6.039, 2.966, -14.099], [0.974, 10.199, -14.084], [2.822, 2.111, -14.022], [7.684, 5.373, -13.641], [5.512, 9.417, -13.584], [1.95, 6.789, -13.457], [5.645, 6.88, -13.394], [3.363, 10.696, -13.369], [3.839, 5.354, -13.223], [6.806, 0.723, -13.214], [2.063, 2.744, -11.712], [7.608, 9.577, -11.701], [5.922, 2.822, -11.615], [0.134, 4.154, -11.571], [1.792, 8.119, -11.511], [3.727, 9.462, -11.423], [5.72, 8.125, -11.398], [3.946, 4.064, -11.336], [1.928, 1.371, -9.751], [5.795, 1.372, -9.715], [7.696, 10.884, -9.708], [3.854, 0.036, -9.598], [0.04, 5.426, -9.596], [1.911, 6.814, -9.565], [5.786, 6.756, -9.519], [3.833, 5.461, -9.496], [1.916, 2.696, -7.753], [5.774, 2.704, -7.735], [0.018, 9.559, -7.73], [3.861, 9.552, -7.676], [7.695, 4.059, -7.69], [1.933, 8.198, -7.673], [5.792, 8.199, -7.665], [3.842, 4.053, -7.642], [5.776, 6.801, -5.766], [5.777, 1.365, -5.783], [1.926, 6.805, -5.769], [1.924, 1.366, -5.792], [0.005, 0.008, -5.777], [0.005, 5.437, -5.774], [3.851, 0.016, -5.754], [3.847, 5.441, -5.751], [0.0, 9.519, -3.846], [0.0, 4.08, -3.846], [3.846, 9.519, -3.846], [3.846, 4.08, -3.846], [1.923, 2.72, -3.846], [1.923, 8.159, -3.846], [5.77, 2.72, -3.846], [5.77, 8.159, -3.846], [1.923, 1.36, -1.923], [1.923, 6.8, -1.923], [5.77, 1.36, -1.923], [5.77, 6.8, -1.923], [3.846, 5.44, -1.923], [3.846, 0.0, -1.923], [0.0, 5.44, -1.923], [0.0, 0.0, -1.923], [3.846, 4.08, 0.0], [3.846, 9.519, 0.0], [0.0, 4.08, 0.0], [0.0, 9.519, 0.0], [5.77, 8.159, 0.0], [5.77, 2.72, 0.0], [1.923, 8.159, 0.0], [1.923, 2.72, 0.0], [5.77, 6.8, 1.923], [5.77, 1.36, 1.923], [1.923, 6.8, 1.923], [1.923, 1.36, 1.923], [0.0, 0.0, 1.923], [0.0, 5.44, 1.923], [3.846, 0.0, 1.923], [3.846, 5.44, 1.923], [0.0, 9.519, 3.846], [0.0, 4.08, 3.846], [3.846, 9.519, 3.846], [3.846, 4.08, 3.846], [1.923, 2.72, 3.846], [1.923, 8.159, 3.846], [5.77, 2.72, 3.846], [5.77, 8.159, 3.846], [1.923, 1.352, 5.76], [1.907, 6.776, 5.748], [5.758, 1.394, 5.785], [5.786, 6.774, 5.776], [3.84, 5.438, 5.757], [3.849, -0.011, 5.782], [0.008, 5.4, 5.81], [-0.02, 0.022, 5.77], [3.851, 9.418, 7.652], [5.783, 2.838, 7.673], [1.864, 8.166, 7.64], [7.658, 9.514, 7.665], [3.8, 4.111, 7.696], [1.927, 2.686, 7.697], [5.798, 8.109, 7.716], [0.053, 4.126, 7.824], [5.782, 1.29, 9.378], [3.809, 5.729, 9.43], [1.913, 1.154, 9.5], [3.917, 10.754, 9.557], [1.745, 6.9, 9.603], [7.638, 10.688, 9.714], [5.824, 6.882, 9.728], [7.666, 5.318, 9.913], [1.5, 8.61, 11.38], [4.759, 9.52, 11.418], [2.064, 2.34, 11.48], [4.084, 4.876, 11.511], [6.614, 1.458, 11.546], [0.054, 3.706, 12.36], [7.231, 9.954, 12.365], [2.039, 6.309, 12.381], [5.353, 7.185, 12.383], [2.707, 10.867, 12.41], [4.589, 2.639, 12.501], [3.302, 8.455, 12.495], [2.513, 4.019, 12.523], [0.681, 1.255, 12.576], [5.147, 0.371, 12.588], [0.07, 7.686, 12.587], [5.742, 4.786, 12.621], [3.517, 7.456, 13.946], [1.638, 4.588, 13.954], [6.845, 8.228, 13.962], [0.928, 0.213, 13.98], [4.246, 0.934, 14.013], [6.018, 3.818, 14.019], [7.275, 5.922, 14.002], [4.729, 9.535, 14.05], [1.53, 8.687, 14.046], [2.149, 2.289, 14.078], [4.02, 5.042, 14.08], [6.61, 1.428, 14.103], [2.048, 6.34, 15.5], [5.282, 7.224, 15.505], [2.699, 10.839, 15.527], [7.186, 9.965, 15.525], [0.125, 3.598, 15.527], [3.28, 8.404, 15.528], [7.641, 7.684, 15.528], [2.479, 4.052, 15.542], [5.818, 4.785, 15.548], [0.7, 1.158, 15.553], [4.593, 2.699, 15.556], [5.062, 0.415, 15.562], [0.927, 0.204, 17.067], [3.496, 7.455, 17.049], [6.05, 3.836, 17.067], [1.494, 8.659, 17.045], [4.043, 5.038, 17.053], [6.614, 1.408, 17.063], [4.714, 9.537, 17.054], [7.276, 5.919, 17.049], [2.139, 2.289, 17.058], [4.239, 0.945, 17.073], [6.814, 8.208, 17.054], [1.669, 4.585, 17.056], [7.171, 9.959, 18.579], [2.043, 6.337, 18.575], [4.602, 2.708, 18.581], [2.699, 10.835, 18.587], [5.269, 7.213, 18.573], [0.135, 3.589, 18.579], [7.638, 7.676, 18.572], [2.502, 4.052, 18.576], [5.068, 0.419, 18.587], [3.268, 8.414, 18.574], [5.829, 4.792, 18.576], [0.7, 1.16, 18.584], [0.92, 0.205, 20.107], [3.49, 7.461, 20.099], [6.051, 3.835, 20.096], [1.487, 8.66, 20.101], [4.049, 5.036, 20.095], [6.611, 1.407, 20.105], [4.709, 9.54, 20.105], [7.278, 5.915, 20.096], [2.142, 2.287, 20.105], [4.241, 0.948, 20.108], [6.811, 8.203, 20.098], [1.681, 4.578, 20.1], [7.165, 9.957, 21.628], [2.048, 6.334, 21.622], [4.603, 2.708, 21.62], [2.695, 10.839, 21.635], [5.267, 7.215, 21.622], [0.139, 3.588, 21.615], [7.641, 7.673, 21.615], [2.511, 4.048, 21.619], [5.069, 0.42, 21.63], [3.265, 8.415, 21.624], [5.829, 4.793, 21.604], [0.691, 1.162, 21.625]]}, "structure_relaxed_in_r2scan": {"lattice_angstrom": [[7.693, 0.0, 0.0], [0.0, 10.879, 0.0], [-3.394, -3.041, 41.368]], "species": ["B", "Ti", "Ti", "B", "Ti", "B", "B", "B", "B", "Ti", "Ti", "Ti", "Ti", "Ti", "Ti", "Ti", "Ti", "B", "Ti", "B", "B", "B", "B", "B", "B", "B", "Ti", "B", "B", "B", "Ti", "B", "Ti", "Ti", "Ti", "Ti", "Si", "Si", "Si", "Si", "Ti", "Si", "Si", "Si", "Si", "Si", "Si", "Si", "Si", "Si", "Si", "Si", "Si", "Si", "Si", "Si", "Si", "Si", "Si", "Si", "Si", "Si", "Si", "Si", "Si", "Si", "Si", "Si", "Si", "Si", "Si", "Si", "Si", "Si", "Si", "Si", "Si", "Si", "Si", "Si", "Si", "Si", "Si", "Si", "Si", "Si", "Si", "Si", "Si", "Si", "Si", "Si", "Si", "Si", "Si", "Si", "Si", "Si", "Si", "Si", "Si", "Si", "Si", "Si", "Si", "Si", "Si", "Si", "Si", "Si", "Si", "Si", "Si", "Si", "Si", "Si", "Si", "Si", "Si", "Si", "Si", "Si", "Si", "Si", "Si", "Si", "Si", "Si", "Si", "Si", "Si", "Si", "Si", "Si", "Si", "Si", "Si", "Si", "Si", "Si", "Si", "Si", "Si", "Si", "Si", "Si", "Si", "Ti", "Ti", "Ti", "Ti", "Ti", "Ti", "B", "B", "B", "B", "B", "B", "B", "B", "B", "B", "B", "B", "Ti", "Ti", "Ti", "Ti", "Ti", "Ti", "Ti", "Ti", "Ti", "Ti", "Ti", "B", "B", "B", "B", "B", "Ti", "B", "B", "B", "B", "Ti", "Ti", "Ti", "Ti", "Ti", "Ti", "B", "B", "B", "Ti", "Ti", "Ti", "Ti", "Ti", "Ti", "B", "B", "B", "B", "B", "B", "B", "B", "B", "Ti", "Ti", "Ti", "Ti", "Ti", "Ti", "B", "B", "B", "Ti", "Ti", "Ti", "Ti", "Ti", "Ti", "B", "B", "B", "B", "B", "B"], "cartesian_positions_angstrom": [[1.756, 6.875, -18.246], [2.985, 8.952, -18.254], [7.446, 8.078, -18.243], [2.515, 0.362, -18.234], [4.873, 0.812, -18.242], [4.295, 3.238, -18.226], [6.887, 10.503, -18.225], [5.084, 7.622, -18.227], [7.622, 3.992, -18.231], [2.291, 4.441, -18.236], [5.53, 5.327, -18.249], [0.403, 1.695, -18.227], [3.562, 6.616, -16.757], [6.072, 2.985, -16.744], [2.829, 2.133, -16.721], [0.278, 5.743, -16.726], [0.968, 10.232, -16.724], [1.531, 7.859, -16.752], [5.441, 9.374, -16.697], [3.352, 10.695, -16.709], [6.658, 0.582, -16.676], [4.047, 4.194, -16.678], [5.944, 7.074, -16.668], [0.755, 3.467, -16.677], [1.811, 6.863, -15.42], [2.448, 0.381, -15.297], [5.508, 5.266, -15.234], [6.872, 10.45, -15.225], [4.278, 3.14, -15.215], [5.103, 7.699, -15.214], [2.981, 8.9, -15.173], [7.567, 3.973, -15.197], [0.406, 1.698, -15.148], [4.862, 0.797, -15.164], [2.263, 4.512, -15.163], [7.51, 8.036, -15.139], [6.043, 2.976, -14.107], [0.974, 10.208, -14.072], [2.813, 2.115, -14.033], [7.685, 5.369, -13.658], [5.529, 9.438, -13.579], [1.934, 6.754, -13.452], [5.61, 6.901, -13.405], [3.36, 10.687, -13.355], [3.841, 5.336, -13.255], [6.748, 0.806, -13.187], [2.036, 2.747, -11.716], [7.647, 9.599, -11.757], [5.905, 2.784, -11.62], [0.106, 4.155, -11.58], [1.794, 8.091, -11.501], [3.717, 9.443, -11.42], [5.747, 8.133, -11.405], [3.938, 4.057, -11.362], [1.922, 1.363, -9.753], [5.803, 1.359, -9.699], [7.701, 10.863, -9.726], [3.854, 0.022, -9.602], [0.043, 5.415, -9.598], [1.916, 6.801, -9.558], [5.798, 6.758, -9.523], [3.845, 5.456, -9.52], [1.92, 2.695, -7.763], [5.773, 2.698, -7.733], [0.022, 9.552, -7.739], [3.86, 9.545, -7.676], [7.695, 4.055, -7.691], [1.935, 8.188, -7.673], [5.794, 8.194, -7.667], [3.847, 4.057, -7.655], [5.779, 6.798, -5.766], [5.777, 1.364, -5.782], [1.925, 6.803, -5.768], [1.925, 1.368, -5.796], [0.006, 0.004, -5.786], [0.006, 5.431, -5.775], [3.852, 0.012, -5.756], [3.848, 5.438, -5.757], [0.0, 9.519, -3.846], [0.0, 4.08, -3.846], [3.846, 9.519, -3.846], [3.846, 4.08, -3.846], [1.923, 2.72, -3.846], [1.923, 8.159, -3.846], [5.77, 2.72, -3.846], [5.77, 8.159, -3.846], [1.923, 1.36, -1.923], [1.923, 6.8, -1.923], [5.77, 1.36, -1.923], [5.77, 6.8, -1.923], [3.846, 5.44, -1.923], [3.846, 0.0, -1.923], [0.0, 5.44, -1.923], [0.0, 0.0, -1.923], [3.846, 4.08, 0.0], [3.846, 9.519, 0.0], [0.0, 4.08, 0.0], [0.0, 9.519, 0.0], [5.77, 8.159, 0.0], [5.77, 2.72, 0.0], [1.923, 8.159, 0.0], [1.923, 2.72, 0.0], [5.77, 6.8, 1.923], [5.77, 1.36, 1.923], [1.923, 6.8, 1.923], [1.923, 1.36, 1.923], [0.0, 0.0, 1.923], [0.0, 5.44, 1.923], [3.846, 0.0, 1.923], [3.846, 5.44, 1.923], [0.0, 9.519, 3.846], [0.0, 4.08, 3.846], [3.846, 9.519, 3.846], [3.846, 4.08, 3.846], [1.923, 2.72, 3.846], [1.923, 8.159, 3.846], [5.77, 2.72, 3.846], [5.77, 8.159, 3.846], [1.922, 1.356, 5.759], [1.911, 6.781, 5.746], [5.76, 1.403, 5.787], [5.792, 6.776, 5.782], [3.843, 5.443, 5.757], [3.851, -0.002, 5.778], [0.016, 5.401, 5.811], [-0.016, 0.028, 5.768], [3.859, 9.423, 7.639], [5.798, 2.865, 7.666], [1.866, 8.171, 7.636], [7.66, 9.526, 7.662], [3.796, 4.113, 7.696], [1.931, 2.687, 7.692], [5.807, 8.103, 7.723], [0.069, 4.154, 7.846], [5.82, 1.284, 9.338], [3.804, 5.73, 9.423], [1.942, 1.163, 9.506], [3.952, 10.743, 9.556], [1.726, 6.905, 9.606], [7.672, 10.696, 9.716], [5.808, 6.9, 9.75], [7.647, 5.328, 9.977], [1.473, 8.593, 11.38], [4.763, 9.495, 11.41], [2.065, 2.34, 11.499], [4.079, 4.883, 11.514], [6.602, 1.44, 11.544], [0.048, 3.724, 12.324], [7.233, 9.954, 12.375], [2.049, 6.317, 12.392], [5.368, 7.18, 12.391], [2.719, 10.873, 12.438], [4.595, 2.654, 12.515], [3.309, 8.42, 12.486], [2.493, 4.036, 12.532], [0.688, 1.212, 12.57], [5.117, 0.391, 12.582], [0.068, 7.683, 12.597], [5.738, 4.784, 12.625], [3.516, 7.452, 13.953], [1.623, 4.594, 13.96], [6.845, 8.222, 13.97], [0.931, 0.205, 13.996], [4.246, 0.932, 14.027], [6.012, 3.815, 14.028], [7.269, 5.913, 14.019], [4.717, 9.536, 14.033], [1.526, 8.683, 14.039], [2.141, 2.288, 14.063], [4.01, 5.038, 14.071], [6.607, 1.419, 14.086], [2.052, 6.341, 15.522], [5.283, 7.218, 15.511], [2.707, 10.843, 15.535], [7.186, 9.963, 15.543], [0.124, 3.588, 15.539], [3.281, 8.414, 15.533], [7.646, 7.676, 15.529], [2.479, 4.043, 15.549], [5.813, 4.789, 15.545], [0.693, 1.159, 15.555], [4.592, 2.702, 15.552], [5.066, 0.41, 15.561], [0.923, 0.207, 17.067], [3.497, 7.456, 17.05], [6.043, 3.834, 17.064], [1.486, 8.662, 17.041], [4.04, 5.037, 17.059], [6.605, 1.407, 17.054], [4.714, 9.531, 17.049], [7.269, 5.907, 17.04], [2.137, 2.281, 17.056], [4.241, 0.945, 17.071], [6.818, 8.206, 17.05], [1.671, 4.578, 17.059], [7.171, 9.962, 18.571], [2.046, 6.341, 18.564], [4.606, 2.708, 18.584], [2.703, 10.837, 18.572], [5.269, 7.215, 18.572], [0.139, 3.587, 18.573], [7.638, 7.669, 18.571], [2.503, 4.047, 18.58], [5.069, 0.413, 18.588], [3.265, 8.415, 18.576], [5.822, 4.789, 18.576], [0.696, 1.162, 18.587], [0.918, 0.202, 20.098], [3.491, 7.456, 20.095], [6.049, 3.829, 20.093], [1.481, 8.658, 20.105], [4.044, 5.039, 20.098], [6.605, 1.404, 20.118], [4.705, 9.535, 20.109], [7.271, 5.909, 20.096], [2.136, 2.278, 20.116], [4.238, 0.948, 20.103], [6.807, 8.201, 20.09], [1.675, 4.578, 20.096], [7.161, 9.959, 21.621], [2.046, 6.338, 21.627], [4.601, 2.714, 21.615], [2.698, 10.834, 21.636], [5.273, 7.216, 21.62], [0.139, 3.583, 21.628], [7.634, 7.666, 21.612], [2.506, 4.046, 21.618], [5.06, 0.414, 21.622], [3.258, 8.415, 21.623], [5.828, 4.791, 21.607], [0.687, 1.158, 21.62]]}}], "notes_on_the_results": {"notes": ["the chemical potentials given are in the middle of the range that the two crystals allow; the search could add or remove atoms at those, as if from a reservoir, and the interface energy includes what that gained; had the two crystals been their only source, with pure elements left over, the same cells would give about 1.9 J/m², or less if those elements reacted in turn", "at electron barriers under 0.11 eV the Fermi level is inside r²SCAN's own conduction band, whose electrons may hold the barrier up", "in 2 of its 3 cells the two crystals have mixed, so the interface isn't abrupt: the barrier there is that of the mixed layer found, and not of the contact's own crystal and face, and the interface energy includes the heat of that reaction, as far as this thin cell and short search let it go"]}, "run_times": ["structure search with the learned potential PET-MAD, 4 runs (114 to 231 atoms): 699 to 1,636 s each on 16 vCPUs (AMD EPYC).", "r²SCAN relaxation in our DFT code, 3 runs (114 to 231 atoms): 71 to 264 s each on 16 vCPUs (AMD EPYC, Intel Xeon).", "r²SCAN single point in our DFT code (153 atoms): 449 s on 16 vCPUs (AMD EPYC).", "r²SCAN single point in our DFT code (114 atoms): 88 s on 16 vCPUs (AMD EPYC).", "r²SCAN single point in our DFT code (231 atoms): 148 s on 60 vCPUs (AMD EPYC)."]}